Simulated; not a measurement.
{"formula": "MgB4", "space_group": "Pnma", "property": "point defect", "of": {"defect": "Mg vacancy"}, "method": {"name": "HSE06 supercell at one k-point, with the atoms held where r²SCAN left them after a search in PBEsol, and corrected for its size", "program": "VASP 6.6.1, with our DFT code for the band gap and the permittivities, and pydefect 0.10.1 for the correction", "known_error": "This sort of defect wasn't checked systematically, but donors' levels deeper than 0.1 eV were 0.3 eV from measured ones on average, and anion vacancies' 0.5 eV."}, "notes": ["Charges from +2 to −2 were calculated, in a supercell of 120 atoms whose images lie 10.2 Å apart. There, at one k-point, VASP relaxed eight defect structures with PBEsol, and then, with r²SCAN, the best at each charge that the defect held. A relaxation stops, often at its first step in the second functional, once it is predicted to gain under 4 meV more in the first or 8 meV in the second, and that gain is counted. One that runs out of steps may have up to 50 meV left. The size correction (after Kumagai and Oba) uses a static permittivity of 11 to 37 by axis.", "VASP then ran HSE06 on one of the defect's structures and on the perfect cell, with the atoms held. Those are the states that were stable in r²SCAN or might become so, and the hybrid hasn't tested any other charge. The valence-band top is the perfect cell's highest level, moved by r²SCAN's step from its k-point to the true top, and the gap of 0.7 eV is HSE06's by our DFT code."], "caution": "Some of these results are doubtful; see the notes after them.", "structure": {"cell": {"a": 5.483, "b": 4.38, "c": 7.398}, "sites": [["Mg", "4c", 0.043, 0.25, 0.1386], ["B", "4c", 0.0521, 0.25, 0.6478], ["B", "4c", 0.2214, 0.25, 0.8477], ["B", "8d", 0.1328, 0.0581, 0.4372]], "relaxed_in": "r²SCAN", "starting_structure": "a measured one from the Crystallography Open Database"}, "values": {"host_band_gap_eV": 0.67, "stable_charges": null, "transition_levels": [{"charges": "0/-1", "above_valence_band_eV": null, "below_conduction_band_eV": null}, {"charges": "-1/-2", "above_valence_band_eV": null, "below_conduction_band_eV": null}]}, "ground_state": {"method": "r²SCAN", "program": "our DFT code", "energy_above_hull_meV_per_atom": 0, "magnetic_order": "none"}, "notes_on_the_results": {"notes": ["As the Fermi level rises through the gap, the defect's charge seems to go from 0 to −1, then −2. (0/−1) isn't settled: at a charge of 0, a further hole may well be held like the one before it, but this method can't show by how much. (−1/−2) isn't settled: at a charge of −1, its hole might trap itself in so polar a crystal, and no distortion that would trap it was calculated. It isn't known whether the defect can turn positive.", "Counting from the valence-band top, the study from r²SCAN's energies, in the same gap, has (0/−1) not settled; (−1/−2) not settled. Not all of that study's levels are settled.", "At a charge of −2, its 11 nearest B (at first 2.36 to 2.75 Å away) move by under 0.05 Å on average.", "The remaining notes are on the crystal's structure and ground state.", "In r²SCAN, a gap as narrow as this crystal's is often half the real one, or less."]}, "run_times": {"this_property": ["Our DFT code, r²SCAN single point (20 atoms, 48 k-points): 4 s on 4 vCPUs (AMD EPYC).", "Our DFT code, HSE06 single point with band energies (20 atoms, 108 k-points, bands at 3 k-points): 43 s on 16 vCPUs (AMD EPYC).", "Our DFT code, r²SCAN single point with band energies (20 atoms, 96 k-points, bands at 4 k-points): 9 s on 4 vCPUs (Intel Xeon).", "Our DFT code, r²SCAN DFPT Γ-point phonons, permittivity and Born charges with their ground state (20 atoms, 120 k-points, 1,568-point k-mesh for the field's response in a reduced basis): 3.5 min on 16 vCPUs (AMD EPYC).", "pydefect, finite-size charge corrections, 8 runs: 2 s each on 4 vCPUs, summing to 16 s.", "Its runs, timed or not, include those on the perfect crystal, and the semilocal search for the defect's structures."]}}